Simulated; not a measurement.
{"formula": "Sr2PdAu3Bi4", "space_group": "P-4m2", "property": "Mössbauer parameters", "of": {"nucleus": "197Au"}, "method": {"name": "r²SCAN+rVV10", "program": "dft", "known_error": "Those of linear gold(I) were 11 to 38% too small, and those of square-planar gold(III) up to 1.9 mm/s off, most of all where the measured one is near zero."}, "notes": ["Spin–orbit coupling is left out, which can move the gradients at and beside Au and Bi. In our tests it moved some heavy elements' by next to nothing, and Bi's in Bi₂Se₃ by over half.", "The line was fitted to shifts from −1.47 to +2.45 mm/s, so one outside that range may be further off."], "caution": "Some of these results are doubtful; see the notes after them.", "structure": {"cell": {"a": 4.807, "c": 11.72}, "sites": [["Sr", "2g", 0, 0.5, 0.23], ["Pd", "1a", 0, 0, 0], ["Au", "1b", 0.5, 0.5, 0], ["Au", "2g", 0, 0.5, 0.644], ["Bi", "1c", 0.5, 0.5, 0.5], ["Bi", "1d", 0, 0, 0.5], ["Bi", "2g", 0, 0.5, 0.8766]], "relaxed_in": "r²SCAN+rVV10", "starting_structure": "a calculated one from the Alexandria database"}, "values": {"sites": {"Au1": {"isomer_shift_mm_per_s": null, "quadrupole_splitting_mm_per_s": -0.32, "Vzz_1e21_V_per_m2": -2.97, "asymmetry": 0, "Vzz_axis": "along c"}, "Au2": {"isomer_shift_mm_per_s": null, "quadrupole_splitting_mm_per_s": -0.93, "Vzz_1e21_V_per_m2": -8.75, "asymmetry": 0.16, "Vzz_axis": "along c (towards a neighbouring Bi)"}}}, "ground_state": {"method": "r²SCAN+rVV10", "program": "dft", "energy_above_hull_meV_per_atom": 80, "magnetic_order": "none"}, "notes_on_the_results": {"notes": ["The parameters are for atoms at rest. Velocities are for the γ ray of 77.3 keV. The splitting has the sign of eQVzz, for the ground level's tabulated quadrupole moment Q of +547 mb (Stone, IAEA, INDC(NDS)-0833, 2021). A site's number counts its element's sites in the structure's order.", "At Au1 the isomer shift comes out as +2.04 mm/s.", "At Au1, a coarser mesh of k-points changes the quadrupole splitting by 0.02 mm/s.", "At Au2 the isomer shift comes out as +2.90 mm/s.", "By Löwdin's projections in the DFT code, Au1's d orbitals hold 9.70 electrons, and dxy + dx²−y² − (dxz + dyz)/2 − dz² is +0.02, with z along the axis of Vzz; Au2's d orbitals hold 9.68 electrons, and dxy + dx²−y² − (dxz + dyz)/2 − dz² is +0.02, with z along the axis of Vzz. These counts move charge from anions to cations, so they compare only between sites with like neighbours, and to about 0.03 electron. A positive imbalance makes Vzz more positive, but uneven p orbitals, which aren't counted, often outweigh it.", "The isomer shift is against a source in Pt, from the density at the nucleus by a straight line that is fitted to the measured shifts of 12 sites. It misses those by nearly a fifth of their range, so the shift isn't given as a value."]}, "run_times": {"this_property": ["r²SCAN+rVV10 single point with electric field gradients (10 atoms, 1,440 k-points): 1.7 min on 4 vCPUs (Intel Xeon).", "r²SCAN+rVV10 single point with electric field gradients on a coarser k-mesh as a check (10 atoms, 726 k-points): 3.1 min on 4 vCPUs (Intel Xeon).", "r²SCAN+rVV10 single point (10 atoms, 300 k-points): 1.8 min on 4 vCPUs (Intel Xeon).", "Together these used 27 vCPU-minutes."]}}